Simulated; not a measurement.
{"formula": "Rb2YNpO6", "space_group": "Fm-3m", "property": "refractive index and optical absorption", "method": {"name": "r²SCAN with spin–orbit coupling, by independent particles, with the shift that would give HSE06's gap without the coupling, and without excitons, local fields or phonons", "program": "dft", "known_error": "In our tests it missed 15 measured gaps of compounds of Tl, Pb or Bi by 0.4 eV on average, mostly too low, and eight refractive indices were 4% too high."}, "notes": ["Each transition is smeared by 0.1 eV, which limits how well an onset is placed.", "The remaining notes are on the crystal's structure and ground state.", "Where empty 5f levels set the gap, that in r²SCAN can be far narrower than a hybrid functional's, and we haven't tested it against measurement.", "With spin–orbit coupling a gap in r²SCAN is usually too narrow, so it needn't be nearer the real one than the gap without."], "caution": "Some of these results are doubtful; see the notes after them.", "values": {"refractive_index_at_long_wavelengths": 2.03, "electronic_permittivity": 4.13, "refractive_index_at_589_nm": 2.11, "abbe_number": null, "onset_of_direct_absorption_at_1_per_μm_eV": 2.79, "onset_above_band_gap_eV": 0.06, "onset_of_direct_absorption_at_10_per_μm_eV": 3.99, "direct_absorption_at_589_nm_per_μm": 0, "efficiency_of_an_ideal_solar_cell_0.5_μm_thick_by_direct_absorption_percent": 6.7}, "structure": {"cell": {"a": 8.598}, "sites": [["Rb", "8c", 0.25, 0.25, 0.25], ["Y", "4a", 0, 0, 0], ["Np", "4b", 0.5, 0.5, 0.5], ["O", "24e", 0.2647, 0, 0]], "relaxed_in": "r²SCAN", "starting_structure": "a calculated one from the Alexandria database"}, "ground_state": {"method": "r²SCAN", "program": "dft", "energy_above_hull_meV_per_atom": 21, "magnetic_order": "none"}, "notes_on_the_results": {"notes": ["Every transition is moved up by 1.67 eV, which without the coupling would make the least direct gap 3.06 eV, as in HSE06. The coupling narrows r²SCAN's least direct gap by 0.32 eV, to 1.08 eV, which the shift makes 2.75 eV. It narrows r²SCAN's band gap by 0.32 eV, and the same change turns the 3.05 eV in HSE06 into 2.73 eV.", "Up to 10 eV, the mean ε₂, smoothed by 0.1 eV, has 6 peaks, of which the lowest in energy and the most prominent are 0.65 at 3.3 eV, 4.4 at 4.5 eV, 5.0 at 7.6 eV and 3.7 at 8.6 eV.", "The index rises by 0.0816 from 656 to 486 nm, for an Abbe number of 13.6, which doesn't count, since the crystal absorbs at or near those wavelengths.", "Sunlight (AM1.5G) offers 3.7 mA/cm² above the band gap of 2.73 eV, of which a film 500 nm thick on a mirror, with no reflection at its front, absorbs 3.0. With only the radiative loss of a perfect absorber with that gap, a film's efficiency would be 6.7%. That is as uncertain as the absorption near the edge.", "Without the coupling, by the same functional and shift, absorption would reach 1 per μm at 3.79 eV, which is 0.74 eV above its band gap of 3.05 eV; the index at 589 nm would be 2.12; the Abbe number would be 17.0; a film's efficiency would be 0.7%.", "With an empty 5f shell, the real absorption can begin far under HSE06's gap. UO₃'s begins about 1 eV under it (Wei et al., Chem. Sci. 16, 6744, 2025), and uranyl salts absorb from 2.5 eV (Skrodzki et al., Sci. Rep. 8, 11629, 2018), though our HSE06 gives UO₂F₂ a gap of 5.0 eV. The shift exceeds the unshifted direct gap with the coupling, so the strength of the absorption near the edge is uncertain. r²SCAN misplaces the f levels of Np, so the transitions from or to them are unreliable."]}, "run_times": {"this_property": ["HSE06 single point with band energies, 2 runs (10 atoms, 5×5×5 k-mesh): 34 s (bands at 1 k-point) and 72 s (bands at 7 k-points) on 16 vCPUs (Intel Xeon).", "r²SCAN+SOC single point with band energies (10 atoms, 4×4×4 k-mesh, with a search for the band edges over many further k-points): 23 s on 16 vCPUs (Intel Xeon).", "r²SCAN+SOC single point with independent-particle optics (10 atoms, 5×5×5 k-mesh, 30×30×30 k-mesh for the optics, 102 empty bands): 54 min on 16 vCPUs (Intel Xeon).", "r²SCAN single point with independent-particle optics (10 atoms, 5×5×5 k-mesh, 30×30×30 k-mesh for the optics, 51 empty bands): 2.6 min on 16 vCPUs (Intel Xeon).", "r²SCAN single point with independent-particle optics (10 atoms, 5×5×5 k-mesh, 51 empty bands, k·p interpolation between the k-points): 79 s on 4 vCPUs (Intel Xeon).", "Together these used 16 vCPU-hours."]}}